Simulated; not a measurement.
{"formula": "SnGe7Te8", "space_group": "R3m", "property": "Seebeck coefficient against doping and temperature", "of": {"carriers": "electrons"}, "method": {"name": "Boltzmann equation at a constant relaxation time, on r²SCAN's bands with spin–orbit coupling and without rVV10", "program": "The DFT code and BoltzTraP2 26.3.1", "known_error": "In our tests on 18 doped crystals with gaps under 1 eV in r²SCAN, it missed 76 measured coefficients by 24 μV/K in the median, and nine in ten by under 100."}, "notes": ["BoltzTraP2 interpolated the bands from 350 k-points that symmetry leaves distinct, and misses further points near the edges by about 5 meV.", "The undoped values hang on the gap, and the coefficient above all on the assumption that electrons and holes have the same relaxation time. At 300 K they hold only for a perfect crystal, since a real one's defects can outnumber so few carriers.", "Each mass is that of one parabolic band with as many electrons and the same conductivity or Seebeck coefficient. Those are of the electrons alone, and count the undoped crystal's own among them.", "The values without an axis are for grains of all orientations side by side.", "While one sign of carrier conducts, the coefficient depends on how the relaxation time changes with energy, and not on its length. The second set of values has scattering in proportion to the density of states, which in doped crystals missed measurements by more, nearly always falling short, and sometimes had the wrong sign.", "Doping only moves the Fermi level in the static crystal's bands, which is crude at 10²¹ per cm³. Phonon drag and polarons are left out, and whether the crystal can be so doped or so heated isn't calculated.", "The remaining notes are on the crystal's structure and ground state.", "The ground state's two gaps alone don't show whether spin–orbit coupling has inverted the bands."], "caution": "Some of these results are doubtful; see the notes after them.", "structure": {"cell": {"a": 8.415, "c": 21.837}, "sites": [["Sn", "3a", 0, 0, 0], ["Ge", "3a", 0, 0, 0.4979], ["Ge", "9b", 0.1672, 0.8328, 0.3267], ["Ge", "9b", 0.1662, 0.8338, 0.8279], ["Te", "3a", 0, 0, 0.2611], ["Te", "3a", 0, 0, 0.7614], ["Te", "9b", 0.1619, 0.8381, 0.5923], ["Te", "9b", 0.1685, 0.8315, 0.0964]], "relaxed_in": "r²SCAN+rVV10", "starting_structure": "an ordered model of a disordered alloy, made by putting other elements into a structure from the Materials Project or the Crystallography Open Database and relaxing it with the learned potential PET-OMat"}, "values": {"net_doping_per_cm3": [1e+18, 1e+19, 1e+20, 1e+21], "seebeck_coefficient_microvolt_per_K": {"300 K": [-400, -216, -93, -60], "600 K": [-169, -340, -193, -114], "900 K": [41, -163, -275, -159]}, "seebeck_coefficient_with_scattering_by_density_of_states_microvolt_per_K": {"300 K": [-318, -136, -22, -14], "600 K": [-60, -223, -75, -24], "900 K": [71, -54, -125, -41]}, "seebeck_coefficient_by_axis_microvolt_per_K": {"a": {"300 K": [-425, -242, -117, -62], "600 K": [-68, -372, -223, -119], "900 K": [105, -117, -298, -164]}, "c": {"300 K": [-387, -202, -70, -56], "600 K": [-284, -312, -160, -106], "900 K": [-80, -233, -245, -150]}}, "conductivity_over_relaxation_time_1e18_per_ohm_m_s": {"300 K": [0.13, 1.2, 9.5, 65], "600 K": [0.21, 0.98, 8.4, 65], "900 K": [1.4, 1.5, 7.6, 63]}, "conductivity_over_relaxation_time_by_axis_1e18_per_ohm_m_s": {"a": {"300 K": [0.066, 0.66, 6.7, 63], "600 K": [0.16, 0.68, 6.6, 63], "900 K": [1.4, 1.4, 6.5, 61]}, "c": {"300 K": [0.25, 2.3, 15, 69], "600 K": [0.29, 1.6, 12, 69], "900 K": [1.5, 1.9, 9.8, 67]}}, "undoped_seebeck_coefficient_microvolt_per_K": {"300 K": 104, "600 K": 90, "900 K": 66}, "undoped_seebeck_coefficient_with_scattering_by_density_of_states_microvolt_per_K": {"300 K": 399, "600 K": 119, "900 K": 84}, "undoped_seebeck_coefficient_by_axis_microvolt_per_K": {"a": {"300 K": 350, "600 K": 209, "900 K": 129}, "c": {"300 K": -136, "600 K": -91, "900 K": -57}}, "undoped_conductivity_over_relaxation_time_1e18_per_ohm_m_s": {"300 K": 0.0014, "600 K": 0.19, "900 K": 1.4}, "undoped_conductivity_over_relaxation_time_by_axis_1e18_per_ohm_m_s": {"a": {"300 K": 0.001, "600 K": 0.17, "900 K": 1.4}, "c": {"300 K": 0.0021, "600 K": 0.23, "900 K": 1.4}}, "undoped_carriers_of_each_sign_per_cm3": {"300 K": 4700000000000000.0, "600 K": 8.4e+17, "900 K": 7.3e+18}, "fermi_level_above_the_conduction_band_bottom_eV": {"300 K": [-0.05, 0.02, 0.13, 0.33], "600 K": [-0.16, -0.06, 0.09, 0.31], "900 K": [-0.19, -0.14, 0.03, 0.27]}, "conductivity_mass_in_electron_masses": {"300 K": [0.22, 0.23, 0.3, 0.43], "600 K": [0.29, 0.29, 0.33, 0.43], "900 K": [0.35, 0.35, 0.38, 0.45]}, "seebeck_mass_in_electron_masses": {"300 K": [0.48, 0.51, 0.71, 2.0], "600 K": [0.74, 0.76, 0.97, 2.1], "900 K": [1.2, 1.2, 1.4, 2.2]}, "highest_power_factor_over_relaxation_time_1e10_W_per_m_K2_s": {"300 K": 24, "600 K": 85, "900 K": 160}, "doping_at_that_power_factor_per_cm3": {"300 K": 1e+21, "600 K": 1e+21, "900 K": 1e+21}, "seebeck_coefficient_at_that_power_factor_microvolt_per_K": {"300 K": -60, "600 K": -114, "900 K": -159}, "with_a_coefficient_of_at_least_100_microvolt_per_K": {"highest_power_factor_over_relaxation_time_1e10_W_per_m_K2_s": {"300 K": 7.9}, "doping_at_that_power_factor_per_cm3": {"300 K": 8e+19}, "seebeck_coefficient_at_that_power_factor_microvolt_per_K": {"300 K": -100}}, "gap_of_these_bands_eV": 0.36}, "ground_state": {"method": "r²SCAN+rVV10", "program": "dft", "energy_above_hull_meV_per_atom": 30, "magnetic_order": "none"}, "notes_on_the_results": {"notes": ["The undoped crystal's own electrons and holes change the coefficient by 10 μV/K or more up to 10¹⁹ per cm³ at 600 K and up to 10¹⁹ at 900 K, and the second set's often at heavier doping and lower temperature too. Those values, of which some even have their sign reversed, hang on the gap, and on giving electrons and holes the same relaxation time. r²SCAN usually makes a gap too narrow. HSE06 gives these bands a gap of 0.53 eV.", "The bands have a gap of 0.36 eV, against a gap of 0.38 eV without spin–orbit coupling.", "Within 0.3 eV of their bottom, the conduction bands have minima at Γ (one valley, shared by 3 bands), at Γ (one valley, with one spin, 0.25 eV higher) and at Γ (one valley, shared by 2 bands, 0.27 eV higher). Where the coupling parts the spins, a valley that is named for a point may lie beside it.", "The highest power factor is sought among the dopings of 10¹⁷ to 10²¹ per cm³ that give the coefficient the carriers' own sign, and leave the Fermi level within 0.5 eV of the gap. At 300, 600 and 900 K it is still rising at one of those limits. At 300 K its coefficient is under 100 μV/K in size, so the carriers' own conduction of heat would leave a poor thermoelectric.", "The remaining notes are on the crystal's structure and ground state.", "In r²SCAN+rVV10, a gap as narrow as this crystal's is often half the real one, or less."]}, "run_times": {"this_property": ["r²SCAN single point, 2 runs (16 atoms): 9 s (3×3×3 k-mesh) and 27 s (108 k-points) on 4 vCPUs (Intel Xeon 6975P-C).", "r²SCAN single point with band energies, 3 runs (16 atoms, 4×4×4 k-mesh): from 13 s (bands at 3 k-points) to 1.9 min (bands at 50 k-points) on 4 vCPUs, summing to 2.9 min.", "r²SCAN+SOC single point with band energies, 5 runs (16 atoms, 50 k-points): from 38 s (bands at 16 k-points) to 2.8 min (bands at 107 k-points) on 16 vCPUs (AMD EPYC), summing to 9.4 min.", "BoltzTraP2, band interpolation and Boltzmann transport (16 atoms, 34 bands, 350 irreducible k-points): 18 s on 4 vCPUs (AMD EPYC).", "BoltzTraP2, band interpolation and search for valleys (16 atoms, 34 bands, 350 irreducible k-points): 13 s on 4 vCPUs (AMD EPYC).", "Together these used 2.8 vCPU-hours."]}}